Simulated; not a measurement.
{"formula": "K3FeSe3", "space_group": "P2_1/c", "property": "a calculation that gave no result", "of": {"calculation": "magnetocrystalline anisotropy", "settings": {"functional": "r2SCAN", "self-consistent": false}}, "method": {"name": "magnetocrystalline anisotropy, for the crystal as relaxed in r²SCAN+rVV10", "program": "dft"}, "notes": ["The remaining notes are on the crystal's structure and ground state.", "Without a U, the gap in r²SCAN+rVV10 of a compound with moments on an open d shell can be several times too narrow.", "r²SCAN+rVV10 can choose the wrong magnetic order, or give one to a crystal that really has none."], "structure": {"cell": {"a": 7.99, "b": 12.691, "c": 10.376, "beta": 127.42}, "sites": [["K", "4e", 0.1197, 0.1282, 0.4791], ["K", "4e", 0.149, 0.0786, 0.8948], ["K", "4e", 0.3771, 0.6871, 0.5833], ["Fe", "4e", 0.4377, 0.0581, 0.346], ["Se", "4e", 0.1413, 0.1723, 0.1874], ["Se", "4e", 0.3475, 0.6157, 0.8748], ["Se", "4e", 0.3725, 0.5531, 0.2615]], "relaxed_in": "r²SCAN+rVV10", "starting_structure": "a measured one from the Crystallography Open Database"}, "ground_state": {"method": "r²SCAN+rVV10", "program": "dft", "energy_above_hull_meV_per_atom": 0, "magnetic_order": "antiferromagnetic"}, "notes_on_the_results": {"notes": ["The anisotropy is not settled, since the spins' response to spin–orbit coupling comes out unstable. An unstable response may be the method's fault, or the calculated collinear order may be no minimum."]}, "run_times": {"this_calculation": ["r²SCAN single point with force-theorem magnetic anisotropy, stopped by an error, 2 runs (56 atoms, 8 k-points, spin-polarised): 19 to 22 min each on 16 vCPUs (AMD EPYC).", "r²SCAN single point with force-theorem magnetic anisotropy, stopped by an error (56 atoms, 8 k-points, spin-polarised): 14 min on 32 vCPUs (AMD EPYC).", "Together these used 18 vCPU-hours."]}}